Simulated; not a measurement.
{"formula": "InAlSe2", "space_group": "C2/c", "property": "band gap", "method": {"name": "HSE06, without phonons or spin–orbit coupling, but for the values that name the coupling", "program": "dft", "known_error": "In our tests on 27 semiconductors to which it gave under 1 eV, HSE06 missed the measured gap by 0.2 eV on average."}, "notes": ["HSE06's band edges were sought on its k-mesh, at points where the ground state's bands lie at or near their edges, and where its own levels pointed to a narrower gap. So a place that symmetry doesn't fix is usually taken from those bands, and is only rough.", "Coordinates of k are in the reciprocal axes of the conventional cell."], "structure": {"cell": {"a": 10.271, "b": 8.304, "c": 6.141, "beta": 126.98}, "sites": [["In", "4e", 0, 0.0572, 0.25], ["Al", "4e", 0, 0.5076, 0.25], ["Se", "8f", 0.1588, 0.3426, 0.6525]], "relaxed_in": "r²SCAN+rVV10", "starting_structure": "a calculated one from the Alexandria database"}, "values": {"band_gap_eV": 0.57, "gap_type": "indirect", "valence_top_at": "near k = (0.44, 0, −0.44)", "conduction_bottom_at": "zone-boundary point k = (0, 1, 0)", "least_direct_gap_eV": 0.98, "least_direct_gap_at": "zone-boundary point k = (0, 1, 0)", "band_gap_with_spin_orbit_eV": 0.56}, "ground_state": {"method": "r²SCAN+rVV10", "program": "dft", "energy_above_hull_meV_per_atom": 43, "band_gap_eV": 0.35, "magnetic_order": "none"}, "notes_on_the_results": {"notes": ["The gap with spin–orbit coupling is HSE06's, less the 0.01 eV that the coupling takes from the gap in r²SCAN on this structure.", "The remaining notes are on the crystal's structure and ground state.", "The crystal lies 43 meV per atom above another structure of this formula, one from OQMD in space group I4/mcm."]}, "run_times": {"this_property": ["HSE06 single point with band energies (8 atoms, 80 k-points, bands at 1 k-point): 14 s on 16 vCPUs (AMD EPYC).", "r²SCAN single point, 2 runs (8 atoms): 7 s (45 k-points) and 14 s (192 k-points) on 4 vCPUs (AMD EPYC).", "r²SCAN single point with band energies (8 atoms, 108 k-points, bands at 186 k-points): 8 s on 16 vCPUs (AMD EPYC).", "r²SCAN single point with band energies (8 atoms, 108 k-points, bands at 15 k-points): 9 s on 4 vCPUs (AMD EPYC).", "r²SCAN+SOC single point with band energies (8 atoms, 80 k-points, with a search for the band edges over many further k-points): 12 s on 16 vCPUs (AMD EPYC).", "Together these used 11 vCPU-minutes.", "Of these, the runs added for a study of the band edges with spin–orbit coupling (methods run: r²SCAN, r²SCAN+SOC) used 7.3 vCPU-minutes.", "A calculation may also rest on runs that weren't added for it."]}}